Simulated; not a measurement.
{"formula": "Ba2YbTaO6", "space_group": "Fm-3m", "property": "a calculation that gave no result", "of": {"calculation": "the dielectric response"}, "method": {"name": "the dielectric response, for the crystal as relaxed in r²SCAN", "program": "dft"}, "notes": ["Perturbation theory here doesn't take r²SCAN with spin. So this calculation moves atoms for the vibrations and the Born charges, and takes the electronic permittivity from HSE06, or failing that from PBEsol. It also repeats the whole in PBEsol, for comparison.", "The remaining notes are on the crystal's structure and ground state.", "r²SCAN binds trivalent Yb too weakly, by about 0.6 eV for each Yb atom beyond its usual error, and divalent YbCl₂ by 0.4, in our tests against measurement. It also puts Yb's filled 4f levels too high, which narrows the gap of a compound of divalent Yb or closes it.", "Beside the open 4f shell of trivalent Ce, Eu or Yb, the gap in r²SCAN usually opens at the 4f levels, and was 4 to 8 times too narrow in our tests on five oxides.", "With spin–orbit coupling a gap in r²SCAN is usually too narrow, so it needn't be nearer the real one than the gap without.", "r²SCAN can choose the wrong magnetic order, or give one to a crystal that really has none."], "caution": "The crystal's structure or ground state is in some doubt; see the notes after the results.", "structure": {"cell": {"a": 8.399}, "sites": [["Ba", "8c", 0.25, 0.25, 0.25], ["Yb", "4a", 0, 0, 0], ["Ta", "4b", 0.5, 0.5, 0.5], ["O", "24e", 0.2626, 0, 0]], "relaxed_in": "r²SCAN", "starting_structure": "a measured one from the Crystallography Open Database"}, "ground_state": {"method": "r²SCAN", "program": "dft", "energy_above_hull_meV_per_atom": 0, "magnetic_order": "ferromagnetic", "kind_of_order_is_decided_in_this_method": false}, "notes_on_the_results": {"notes": ["This run in r²SCAN, on its own k-mesh, didn't regain the gap that the ground state's run has.", "The remaining notes are on the crystal's structure and ground state.", "A distortion to a lower symmetry strains the crystal by up to 0.2%, which is averaged out in the structure that is given."]}, "run_times": {"this_calculation": ["r²SCAN finite-difference Γ-point phonons with their ground state, stopped by an error (10 atoms, 196 k-points, spin-polarised): 22 s on 16 vCPUs (AMD EPYC)."]}}